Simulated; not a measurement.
{"material": "amorphous SiO₂/largely crystalline HfO₂ with an oxide layer of 75% Sn and 25% Mg", "family": "dipole layers between amorphous silica and largely crystalline hafnia", "design": {"dopant": "Sn", "codopant": "Mg", "share": 25}, "added_cations_1e14_per_cm2": {"Mg": 1.81, "Sn": 5.44}, "method": "Learned potentials made this structure. NEP89 quenched the two films, and PET-MAD relaxed them, and then, with every mass set to 25 u, melted the middle of the stack at 5000 K, held it at 3200 K for 4.5 ps, cooled it to 1400 K in 9 ps and then to 100 K, and relaxed it. r²SCAN at 500 eV (PAW, Γ point, dipole correction) then relaxed it for up to 12 steps, towards 0.12 eV/Å. Atoms tagged 0 stayed where the potentials put them, and those tagged 2 moved as one body. The undoped stacks' and crystalline oxides' values were calculated beforehand in the DFT code, with the same PAW files. A threshold shift is the vacuum step of a blank, which is the same stack with a layer of HfO₂, less this stack's.", "check_against_measurements": "This method missed its check: for six elements, differences between mean shifts were 0.32 V off, where 0.25 was allowed and predicting no change gives 0.44. That supports a large change's direction, and not its size. The other quantities are unchecked. No measured shift was compared for Sn.", "limits": "There is no silicon channel, gate metal or fixed charge, and the layer was put at the interface by hand. The potentials have no explicit long-range electrostatics. PET-MAD's energies favour large dipoles more than r²SCAN's do, so it probably exaggerates differences between layers. The slab's free faces can set its gap. The melt's height is fixed by an assumed volume for each oxide, which the added thickness mostly repeats.", "note": "This is one small glass. Its step scatters from glass to glass by 0.6 to 1.2 V, depending on the layer, so only the mean of many is a prediction. A state's shares are as the DFT code divides it among the atoms, and another division would give other shares.", "zero_of_the_shifts": "The blank only adds HfO₂ to HfO₂, which should shift nothing, yet its vacuum step lies 0.26 ± 0.05 V from that of the stack with no layer, for an unknown cause. So the zero of these shifts is unsure by about that much, and those from the blank were mostly more negative than the measured ones. This layer's mean shift is negative from the blank and positive from the stack with no layer, so the calculation doesn't show which way it moves a threshold.", "threshold_shift_of_all_cells_V": {"mean": -0.098, "standard_error": 0.077, "cells": 116, "mean_from_the_stack_with_no_layer": 0.179}, "r2SCAN": {"vacuum_step_hafnia_less_silica_eV": -1.484, "slab_gap_eV": 2.327, "highest_filled_state_shares": {"O": 0.94, "Si": 0.04, "Hf": 0.0, "Sn": 0.0, "Mg": 0.01}, "lowest_empty_state_shares": {"O": 0.56, "Si": 0.04, "Hf": 0.04, "Sn": 0.35, "Mg": 0.01}, "threshold_shift_V": 0.217, "largest_force_left_eV_per_angstrom": 0.099, "dopants": {"Mg": {"effective_coordination_number": 4.17, "oxygen_bond_angstrom": 2.044, "share_of_its_oxygens_on_Si": 0.5, "share_of_its_oxygens_on_Hf": 0.5}, "Sn": {"effective_coordination_number": 5.27, "oxygen_bond_angstrom": 2.065, "share_of_its_oxygens_on_Si": 0.39, "share_of_its_oxygens_on_Hf": 0.61}}, "Si_O_Si_bridges": 42, "oxygens_on_one_Si": 12, "O_O_bonds": 0}, "structure_from_the_learned_potentials": {"cell_angstrom": [10.5, 10.5, 29.0], "elements": "O O Si O O O O O O Si Si O Si Si Si O O O Si O O O Si O O O Si Si O O Si O O O Si O Si O O Si O O O O O Si O Si O Si Si O O Si Si Si O O O O O Si O O O O Si Si O O O O Hf O O Hf Hf O O Hf O O O Hf O O O O O O O O O Hf O O O Hf Hf O O Hf O Hf O O Hf O Hf O Hf O O O Hf O Hf Hf O O O O O Hf Hf O Hf Hf Hf Hf O O O O O O Hf O O O O Hf O O O Sn O O O O O Sn Mg Sn Sn O O Mg Sn O O Sn O O O O", "tags": "0111101110000010111110111110000101101110001000100110001101101110110101012112212111112221121122221122211112222121211112222211211211111122112222221111111111111111111111", "positions_angstrom": [[4.499, 5.243, 8.047], [2.484, 3.021, 9.15], [8.217, 7.731, 12.23], [8.483, 9.787, 16.418], [1.946, 7.647, 10.112], [5.368, 9.921, 7.877], [8.359, 6.525, 11.146], [8.909, 0.361, 10.13], [0.182, 5.844, 10.25], [0.792, 3.009, 8.698], [7.914, 2.068, 6.423], [8.447, 5.785, 8.556], [2.76, 0.124, 5.683], [0.438, 2.083, 5.913], [9.26, 6.556, 9.781], [2.792, 8.955, 5.269], [5.624, 1.712, 14.45], [9.457, 8.171, 9.426], [1.717, 6.216, 10.778], [8.268, 7.22, 13.781], [0.785, 9.95, 10.312], [0.823, 3.657, 5.528], [4.746, 2.708, 15.49], [5.86, 1.067, 9.859], [5.11, 10.269, 12.626], [0.019, 5.986, 14.532], [2.576, 0.759, 14.882], [3.788, 9.513, 8.07], [1.086, 4.467, 7.979], [6.609, 2.054, 5.418], [2.963, 7.455, 6.1], [2.9, 5.271, 10.212], [4.731, 3.863, 5.793], [5.336, 2.346, 12.038], [3.665, 4.242, 9.214], [4.02, 1.155, 5.264], [4.783, 1.265, 13.08], [1.911, 6.267, 12.423], [4.781, 7.749, 13.631], [8.201, 5.135, 7.099], [9.337, 1.757, 5.67], [6.716, 5.608, 6.53], [9.257, 1.871, 12.213], [8.079, 3.522, 7.127], [2.84, 0.066, 7.302], [6.01, 0.874, 8.292], [5.026, 3.633, 9.884], [5.057, 2.26, 5.95], [9.622, 5.495, 6.329], [9.232, 2.743, 13.576], [5.958, 2.524, 10.571], [3.342, 8.028, 7.577], [1.396, 0.926, 5.222], [5.08, 5.308, 6.518], [2.188, 9.159, 10.583], [5.818, 8.956, 13.223], [7.493, 1.018, 7.614], [2.705, 6.603, 15.162], [8.172, 3.985, 13.443], [1.676, 6.366, 6.117], [4.357, 4.219, 15.022], [8.964, 1.925, 10.624], [10.158, 2.742, 9.806], [4.261, 6.503, 5.72], [3.399, 9.698, 9.649], [1.091, 1.039, 15.264], [0.707, 5.04, 6.466], [9.74, 9.472, 10.419], [0.707, 1.94, 7.495], [8.781, 1.88, 14.936], [5.08, 1.998, 7.563], [2.903, 9.643, 14.928], [9.097, 4.692, 22.238], [5.63, 10.212, 20.088], [3.639, 7.784, 18.152], [3.846, 2.105, 23.344], [7.346, 2.106, 23.346], [3.818, 2.827, 18.319], [5.595, 6.054, 23.719], [0.493, 5.97, 16.437], [1.981, 2.198, 19.823], [7.348, 8.094, 18.185], [8.981, 10.179, 19.789], [9.382, 8.777, 17.996], [0.342, 8.828, 21.962], [9.098, 3.249, 23.768], [3.845, 8.827, 21.96], [6.739, 6.029, 15.504], [6.759, 8.396, 12.037], [3.849, 6.106, 21.76], [7.37, 4.937, 18.28], [2.09, 7.521, 20.087], [7.34, 8.826, 21.961], [9.09, 9.94, 22.246], [7.343, 6.107, 21.76], [9.091, 0.806, 23.718], [2.256, 4.949, 19.933], [0.426, 6.42, 19.771], [5.593, 9.944, 22.249], [7.35, 3.577, 21.952], [2.094, 3.247, 23.762], [0.263, 1.091, 19.609], [3.697, 10.318, 18.216], [5.648, 3.768, 18.416], [9.249, 7.504, 19.653], [0.346, 6.108, 21.759], [5.598, 4.694, 22.237], [5.594, 0.809, 23.725], [0.342, 7.351, 23.349], [9.098, 2.283, 19.965], [3.844, 7.352, 23.348], [0.483, 10.116, 18.149], [9.09, 8.495, 23.773], [5.581, 7.496, 19.82], [9.103, 3.751, 18.467], [1.672, 4.293, 16.349], [7.395, 6.478, 19.631], [0.344, 2.104, 23.342], [2.093, 6.052, 23.715], [3.848, 3.576, 21.95], [2.094, 0.805, 23.716], [0.342, 0.857, 21.759], [6.406, 0.179, 17.708], [7.356, 0.986, 19.538], [7.34, 7.351, 23.35], [0.298, 5.049, 18.33], [1.994, 3.642, 18.315], [2.093, 9.939, 22.244], [5.389, 8.956, 18.318], [3.88, 6.368, 19.636], [4.378, 5.344, 17.753], [0.295, 2.489, 17.949], [9.088, 5.021, 20.154], [2.069, 10.269, 20.19], [3.851, 0.857, 21.761], [2.093, 8.495, 23.771], [3.844, 1.209, 19.659], [5.412, 7.97, 16.424], [7.341, 0.857, 21.762], [0.346, 3.577, 21.948], [5.591, 8.498, 23.778], [2.097, 4.691, 22.237], [9.094, 6.054, 23.717], [5.596, 3.251, 23.763], [9.142, 7.222, 16.49], [8.544, 5.399, 14.738], [6.7, 9.467, 14.506], [0.199, 3.331, 13.909], [5.764, 2.266, 19.758], [5.951, 2.81, 16.581], [9.402, 4.429, 16.35], [7.402, 1.065, 16.153], [0.265, 2.651, 15.832], [7.381, 8.054, 15.785], [2.807, 8.044, 13.705], [5.505, 4.984, 20.111], [3.521, 1.724, 15.895], [1.45, 4.865, 13.81], [2.135, 9.011, 18.6], [7.995, 2.112, 17.822], [0.752, 7.58, 17.841], [4.647, 6.114, 15.842], [9.353, 8.866, 11.898], [3.209, 1.38, 13.433], [2.472, 9.194, 12.164], [7.575, 2.784, 10.462]]}, "structure_after_r2SCAN": {"cell_angstrom": [10.5, 10.5, 29.0], "elements": "O O Si O O O O O O Si Si O Si Si Si O O O Si O O O Si O O O Si Si O O Si O O O Si O Si O O Si O O O O O Si O Si O Si Si O O Si Si Si O O O O O Si O O O O Si Si O O O O Hf O O Hf Hf O O Hf O O O Hf O O O O O O O O O Hf O O O Hf Hf O O Hf O Hf O O Hf O Hf O Hf O O O Hf O Hf Hf O O O O O Hf Hf O Hf Hf Hf Hf O O O O O O Hf O O O O Hf O O O Sn O O O O O Sn Mg Sn Sn O O Mg Sn O O Sn O O O O", "tags": "0111101110000010111110111110000101101110001000100110001101101110110101012112212111112221121122221122211112222121211112222211211211111122112222221111111111111111111111", "positions_angstrom": [[4.499, 5.243, 8.047], [2.477, 3.029, 9.156], [8.198, 7.83, 12.123], [8.461, 9.982, 16.26], [1.944, 7.704, 10.083], [5.368, 9.921, 7.877], [8.352, 6.589, 11.092], [8.884, 0.401, 10.029], [0.185, 5.901, 10.231], [0.792, 3.009, 8.698], [7.914, 2.068, 6.423], [8.447, 5.785, 8.556], [2.76, 0.124, 5.683], [0.438, 2.083, 5.913], [9.266, 6.592, 9.742], [2.792, 8.955, 5.269], [5.644, 1.778, 14.438], [9.453, 8.198, 9.342], [1.719, 6.274, 10.751], [8.258, 7.351, 13.676], [0.767, 10.005, 10.181], [0.823, 3.657, 5.528], [4.739, 2.893, 15.376], [5.85, 1.09, 9.858], [5.08, 10.346, 12.541], [-0.0, 6.126, 14.368], [2.596, 0.931, 14.768], [3.788, 9.513, 8.07], [1.086, 4.467, 7.979], [6.609, 2.054, 5.418], [2.963, 7.455, 6.1], [2.881, 5.31, 10.18], [4.731, 3.863, 5.793], [5.517, 2.414, 12.044], [3.646, 4.262, 9.207], [4.02, 1.155, 5.264], [4.846, 1.348, 13.024], [1.945, 6.353, 12.384], [4.74, 7.831, 13.515], [8.201, 5.135, 7.099], [9.337, 1.757, 5.67], [6.716, 5.608, 6.53], [9.171, 1.912, 12.134], [8.079, 3.522, 7.127], [2.84, 0.066, 7.302], [6.01, 0.874, 8.292], [4.987, 3.65, 9.901], [5.057, 2.26, 5.95], [9.622, 5.495, 6.329], [9.19, 2.864, 13.437], [5.985, 2.568, 10.52], [3.342, 8.028, 7.577], [1.396, 0.926, 5.222], [5.08, 5.308, 6.518], [2.155, 9.225, 10.525], [5.801, 9.024, 13.1], [7.493, 1.018, 7.614], [2.668, 6.808, 15.123], [8.129, 4.104, 13.29], [1.676, 6.366, 6.117], [4.347, 4.387, 14.845], [8.939, 1.955, 10.539], [10.165, 2.769, 9.8], [4.261, 6.503, 5.72], [3.41, 9.733, 9.643], [1.106, 1.227, 15.103], [0.707, 5.04, 6.466], [9.727, 9.52, 10.303], [0.707, 1.94, 7.495], [8.768, 2.041, 14.819], [5.08, 1.998, 7.563], [2.928, 9.816, 14.834], [9.092, 4.918, 22.061], [5.617, 10.428, 19.917], [3.629, 8.016, 18.005], [3.841, 2.332, 23.167], [7.341, 2.333, 23.169], [3.814, 3.048, 18.167], [5.59, 6.281, 23.542], [0.502, 6.199, 16.255], [1.97, 2.424, 19.636], [7.348, 8.294, 18.001], [8.97, 10.4, 19.621], [9.385, 9.004, 17.832], [0.337, 9.055, 21.785], [9.093, 3.476, 23.591], [3.84, 9.054, 21.782], [6.743, 6.159, 15.375], [6.733, 8.477, 11.901], [3.844, 6.333, 21.583], [7.36, 5.154, 18.122], [2.082, 7.754, 19.933], [7.335, 9.053, 21.784], [9.085, 10.167, 22.068], [7.338, 6.334, 21.583], [9.086, 1.033, 23.541], [2.239, 5.176, 19.75], [0.432, 6.639, 19.592], [5.588, 10.171, 22.072], [7.345, 3.804, 21.775], [2.09, 3.474, 23.585], [0.251, 1.327, 19.439], [3.69, 10.544, 18.042], [5.627, 4.001, 18.274], [9.25, 7.724, 19.478], [0.341, 6.335, 21.582], [5.593, 4.921, 22.06], [5.589, 1.036, 23.548], [0.337, 7.578, 23.172], [9.09, 2.513, 19.802], [3.839, 7.579, 23.171], [0.472, 10.347, 17.99], [9.084, 8.722, 23.596], [5.581, 7.709, 19.64], [9.094, 3.973, 18.277], [1.644, 4.47, 16.134], [7.403, 6.698, 19.461], [0.339, 2.331, 23.165], [2.088, 6.279, 23.538], [3.843, 3.803, 21.773], [2.089, 1.032, 23.538], [0.336, 1.084, 21.582], [6.379, 0.402, 17.556], [7.352, 1.208, 19.374], [7.335, 7.578, 23.172], [0.302, 5.272, 18.136], [1.986, 3.856, 18.124], [2.088, 10.166, 22.066], [5.379, 9.162, 18.154], [3.867, 6.596, 19.474], [4.34, 5.552, 17.586], [0.286, 2.704, 17.778], [9.096, 5.247, 19.97], [2.069, 10.498, 20.015], [3.846, 1.084, 21.584], [2.088, 8.722, 23.594], [3.848, 1.429, 19.486], [5.415, 8.111, 16.291], [7.336, 1.084, 21.585], [0.341, 3.804, 21.771], [5.586, 8.725, 23.6], [2.092, 4.918, 22.06], [9.089, 6.281, 23.54], [5.591, 3.478, 23.586], [9.176, 7.419, 16.353], [8.532, 5.522, 14.571], [6.694, 9.532, 14.357], [0.154, 3.464, 13.74], [5.768, 2.489, 19.592], [5.945, 3.063, 16.448], [9.384, 4.604, 16.193], [7.372, 1.255, 16.008], [0.23, 2.81, 15.675], [7.39, 8.188, 15.671], [2.776, 8.196, 13.636], [5.487, 5.21, 19.947], [3.508, 1.922, 15.789], [1.461, 4.944, 13.753], [2.129, 9.243, 18.431], [8.013, 2.298, 17.652], [0.761, 7.817, 17.68], [4.658, 6.281, 15.67], [9.345, 8.946, 11.791], [3.273, 1.545, 13.336], [2.376, 9.327, 12.115], [7.583, 2.84, 10.306]]}, "run_times": ["melt and quench of 2 cells with the learned potential PET-MAD, 64 runs (166 atoms): 2,126 to 6,181 s each on 4 vCPUs (AMD EPYC, Intel Xeon).", "r²SCAN relaxation, 127 runs (166 atoms): 137 to 1,280 s each on 16 vCPUs (AMD EPYC, Intel Xeon).", "HSE06 single point, 4 runs (166 atoms): 487 to 764 s each on 16 vCPUs (AMD EPYC, Intel Xeon)."]}